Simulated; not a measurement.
{"formula": "ZnTe", "space_group": "F-43m", "property": "point defect", "of": {"defect": "Te on Zn's site"}, "method": {"name": "HSE06 supercell at one k-point, with the atoms held where r²SCAN+rVV10 left them after a search in PBEsol, and corrected for its size", "program": "VASP 6.6.1, with our DFT code for the band gap and the permittivities, and pydefect 0.10.1 for the correction", "known_error": "This sort of defect wasn't checked systematically, but donors' levels deeper than 0.1 eV were 0.3 eV from measured ones on average, and anion vacancies' 0.5 eV."}, "notes": ["Charges from +4 to −2 were calculated, in a supercell of 54 atoms whose images lie 12.9 Å apart. There, at one mean-value k-point, away from Γ, VASP relaxed 29 defect structures with PBEsol, and then, with r²SCAN+rVV10, the best at each charge that the defect held. A relaxation stops, often at its first step in the second functional, once it is predicted to gain under 4 meV more in the first or 8 meV in the second, and that gain is counted. One that runs out of steps may have up to 50 meV left. The size correction (after Kumagai and Oba) uses a static permittivity of 10.3.", "Only the nearest neighbours are listed, so longer bonds may be left out.", "The remaining notes are on the crystal's structure and ground state.", "The gap in r²SCAN+rVV10 is typically 20 to 30% too narrow, by our tests.", "With spin–orbit coupling a gap in r²SCAN+rVV10 is usually too narrow, so it needn't be nearer the real one than the gap without."], "caution": "Some of these results are doubtful; see the notes after them.", "values": {"host_band_gap_eV": 2.32, "stable_charges": [2, 1, 0, -1, -2], "transition_levels": [{"charges": "+2/+1", "above_valence_band_eV": 0.15, "below_conduction_band_eV": 2.17}, {"charges": "+1/0", "above_valence_band_eV": 0.62, "below_conduction_band_eV": 1.7}, {"charges": "0/-1", "above_valence_band_eV": 1.33, "below_conduction_band_eV": 0.99}, {"charges": "-1/-2", "above_valence_band_eV": 1.52, "below_conduction_band_eV": 0.8}]}, "structure": {"cell": {"a": 6.082}, "sites": [["Zn", "4a", 0, 0, 0], ["Te", "4c", 0.25, 0.25, 0.25]], "relaxed_in": "r²SCAN+rVV10", "starting_structure": "a calculated one from the Materials Project"}, "ground_state": {"method": "r²SCAN+rVV10", "program": "our DFT code", "energy_above_hull_meV_per_atom": 0, "magnetic_order": "none"}, "notes_on_the_results": {"notes": ["VASP then ran HSE06 on five of the defect's structures and on the perfect cell, with the atoms held. Those are the states that were stable in r²SCAN or might become so, and the hybrid hasn't tested any other charge. The valence-band top is the perfect cell's highest level, moved by r²SCAN's step from its k-point to the true top, and the gap of 2.3 eV is HSE06's by our DFT code. These values leave out spin–orbit coupling, which narrows the ground state's gap by 0.28 eV.", "As the Fermi level rises through the gap, the defect's charge goes from +2 to +1, then 0, then −1, then −2. (+2/+1) lies 0.15 eV above the valence-band top and 2.17 eV below the conduction-band bottom. (+1/0) lies 0.62 eV above the valence-band top and 1.70 eV below the conduction-band bottom. (0/−1) lies 1.33 eV above the valence-band top and 0.99 eV below the conduction-band bottom. (−1/−2) lies 1.52 eV above the valence-band top and 0.80 eV below the conduction-band bottom.", "Counting from the valence-band top, the study from r²SCAN+rVV10's energies, in the same gap, has (+2/+1) at 0.11 eV; (+1/0) at 0.66 eV; (0/−1) at 1.22 eV; (−1/−2) at 1.48 eV.", "At a charge of +2, it has 4 Te at 2.88 to 3.00 Å, where Zn had 4 Te at 2.63 Å. At a charge of +1, with one unpaired electron and 81% of the atoms' spin on two Te, it has 4 Te at 2.86 to 3.34 Å, where Zn had 4 Te at 2.63 Å, and lies 0.8 Å off the site. At a charge of 0, it has 3 Te at 2.84 to 2.91 Å, where Zn had 4 Te at 2.63 Å (of which 1 Te is now 3.51 Å away), and lies 1.1 Å off the site. At a charge of −1, with one unpaired electron and 62% of the atoms' spin on one Te, it has 3 Te at 2.85 to 3.38 Å and 1 Zn at 3.47 Å, where Zn had 4 Te at 2.63 Å (of which 1 Te is now 3.50 Å away), and lies 1.5 Å off the site, and 2 Te atoms have moved 0.7 Å away from the defect's site. At a charge of −2, it has 2 Zn at 2.71 Å and 2 Te at 2.84 to 3.01 Å, where Zn had 4 Te at 2.63 Å (of which 2 Te are now 3.64 Å away), and lies 1.7 Å off the site, and one Te atom has moved 1.5 Å away from the defect's site.", "That near the valence-band top, and at so high a charge, (+2/+1) may not lie in the gap at all, given the error of the correction for the cell's size.", "The charge −1 is stable by only 0.09 eV, which is within this method's error, so it may not be stable at all.", "The remaining notes are on the crystal's structure and ground state.", "The crystal's relaxation began in space group P3_1 with 6 atoms in the primitive cell, and ended within 0.03 Å of the higher symmetry of space group F-43m."]}, "run_times": {"this_property": ["Our DFT code, r²SCAN single point, 2 runs (2 atoms): 4 s (6×6×6 k-mesh) and 6 s (9×9×9 k-mesh) on 4 vCPUs.", "Our DFT code, r²SCAN single point with band energies, 3 runs (2 atoms): from 5 s (7×7×7 k-mesh, bands at 4 k-points) to 7 s (6×6×6 k-mesh, bands at 45 k-points) on 4 vCPUs (AMD EPYC), summing to 18 s.", "Our DFT code, HSE06 single point with band energies (2 atoms, 6×6×6 k-mesh, bands at 3 k-points): 13 s on 16 vCPUs (AMD EPYC).", "Our DFT code, r²SCAN DFPT Γ-point phonons, permittivity and Born charges with their ground state (2 atoms, 7×7×7 k-mesh, further k-points of its own for the field's response): 16 s on 4 vCPUs (AMD EPYC).", "pydefect, finite-size charge corrections, 31 runs: 2 to 3 s each on 4 vCPUs, summing to 74 s.", "Its runs, timed or not, include those on the perfect crystal, and the semilocal search for the defect's structures."]}}